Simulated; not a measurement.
{"formula": "AgAlGeSe4", "space_group": "I-4", "property": "second-order optical susceptibility", "method": {"name": "r²SCAN perturbation theory to third order, for the electrons at low frequency with the ions held, on the structure from r²SCAN+rVV10", "program": "The DFT code, with our own scripts for the figures over directions", "known_error": "In our tests on 17 crystals with gaps over 1.5 eV in r²SCAN, a main entry was typically 15% from the one measured with infrared light and at worst 3 times it, in NaNO₂, and small entries were far rougher."}, "notes": ["The response has local fields but no excitons, and keeps r²SCAN's own gap, which is about 1.9 eV on its k-mesh, though a mesh can miss the band edges.", "d is half of χ⁽²⁾, in Voigt's notation with x, y and z along a, b and c. Symmetry, and Kleinman's at low frequency, gives the entries that aren't listed, and all change sign in the inverted crystal.", "A powder's d is Kurtz and Perry's root mean square over orientations, which ignores phase matching. The largest d is a size, without its sign.", "The remaining notes are on the crystal's structure and ground state.", "r²SCAN+rVV10 puts Cu's and Ag's filled d levels too high, so such a compound's gap is typically 0.6 to 1.1 eV too narrow, and can close."], "structure": {"cell": {"a": 5.79, "c": 10.365}, "sites": [["Ag", "2a", 0, 0, 0], ["Al", "2c", 0, 0.5, 0.25], ["Ge", "2b", 0, 0, 0.5], ["Se", "8g", 0.223, 0.2377, 0.6389]], "relaxed_in": "r²SCAN+rVV10", "starting_structure": "a calculated one, made by putting other elements into a structure from the Materials Project or the Crystallography Open Database and relaxing it with the learned potential PET-OMat"}, "values": {"powder_d_pm_per_V": 34.6, "largest_d_with_pump_and_harmonic_polarised_alike_pm_per_V": 47.3, "light_polarised_for_that_d": "at θ = 55° from z and φ = −44° from x", "d_pm_per_V": {"d14": 40.9, "d31": -1.38}, "refractive_indices_for_light_polarised": {"across c": 2.673, "along c": 2.654}, "miller_ratio_pm_per_V": 0.152}, "ground_state": {"method": "r²SCAN+rVV10", "program": "dft", "energy_above_hull_meV_per_atom": 0, "magnetic_order": "none"}, "notes_on_the_results": {"notes": ["Miller's ratio is the powder's d over the cube of the mean linear susceptibility. The run bounds its own numerical error at 0.01 pm/V in an entry of d."]}, "run_times": {"this_property": ["r²SCAN DFPT Raman tensors and χ⁽²⁾ with their ground state (7 atoms, 4×4×4 k-mesh, further k-points of its own for the field's response): 7.5 min on 16 vCPUs (Intel Xeon)."]}}